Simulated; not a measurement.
{"formula": "Sr2NiRhSn4", "space_group": "Amm2", "property": "electric field gradients and quadrupole couplings", "method": {"name": "r²SCAN", "program": "our DFT code", "known_error": "In our tests on 74 crystals, 83 quadrupole couplings of various elements lay typically 10% from the measured ones, and within 25% four times in five, though small ones can be far off."}, "notes": ["The gradients are for atoms at rest. Vzz is the tensor's principal value of largest size. A coupling is the size of eQVzz/h, for the isotope's tabulated quadrupole moment Q (Stone, IAEA, INDC(NDS)-0833, 2021). A site's number counts its element's sites in the structure's order.", "Spin–orbit coupling is left out, which can move the gradients at and beside Sn. In our tests it moved some heavy elements' by next to nothing, and Bi's in Bi₂Se₃ by over half.", "The gradient at Ni is less sure than the known error says. In our repeats of gradients over 0.3 × 10²¹ V/m² that passed our other checks, our DFT code's and VASP's sizes differed by over a quarter at 17 of 48 sites of Ni and 12 of 44 of Ir, against 4% of all others."], "caution": "Some of these results are doubtful; see the notes after them.", "structure": {"cell": {"a": 7.552, "b": 4.302, "c": 11.921}, "sites": [["Sr", "2a", 0, 0, 0], ["Sr", "2b", 0.5, 0, 0.1116], ["Ni", "2a", 0, 0, 0.2714], ["Rh", "2b", 0.5, 0, 0.8401], ["Sn", "4c", 0.1955, 0, 0.7142], ["Sn", "4c", 0.2962, 0, 0.3946]], "relaxed_in": "r²SCAN", "starting_structure": "a calculated one from the Open Quantum Materials Database"}, "values": {"sites": {"Sr1": {"Vzz_1e21_V_per_m2": 3.59, "asymmetry": 0.73, "isotope": "87Sr", "quadrupole_coupling_size_MHz": 26.4, "highest_NQR_line_MHz": 4.21}, "Sr2": {"Vzz_1e21_V_per_m2": -5.88, "asymmetry": 0.59, "isotope": "87Sr", "quadrupole_coupling_size_MHz": 43.4, "highest_NQR_line_MHz": 7.02}, "Ni": {"Vzz_1e21_V_per_m2": 1.72, "asymmetry": 0.44, "Vzz_axis": "along a", "isotope": "61Ni", "quadrupole_coupling_size_MHz": 6.75, "highest_NQR_line_MHz": 3.48}, "Rh": {"Vzz_1e21_V_per_m2": -3.47, "asymmetry": 0.26}, "Sn1": {"Vzz_1e21_V_per_m2": 8.91, "asymmetry": 0.44}, "Sn2": {"Vzz_1e21_V_per_m2": 13.7, "asymmetry": 0.23}}}, "ground_state": {"method": "r²SCAN", "program": "our DFT code", "energy_above_hull_meV_per_atom": 15, "magnetic_order": "none"}, "notes_on_the_results": {"notes": ["At Ni, a coarser mesh of k-points changes the gradient by 6%.", "By Löwdin's projections, Ni's d orbitals hold 8.95 electrons, and dxy + dx²−y² − (dxz + dyz)/2 − dz² is +0.08, with z along the axis of Vzz. These counts move charge from anions to cations, so they compare only between sites with like neighbours, and to about 0.03 electron. A positive imbalance makes Vzz more positive, but uneven p orbitals, which aren't counted, often outweigh it.", "At Sr1, Sr2, Rh, Sn1 and Sn2, a coarser mesh of k-points may change the gradient by up to a quarter, or by 0.04 × 10²¹ V/m² where it is small."]}, "run_times": {"this_property": ["Our DFT code, r²SCAN single point with electric field gradients, 2 runs (8 atoms): 20 s (960 k-points) and 37 s (2,058 k-points) on 16 vCPUs (AMD EPYC).", "Our DFT code, r²SCAN single point (8 atoms, 540 k-points): 64 s on 4 vCPUs (AMD EPYC).", "Together these used 19 vCPU-minutes."]}}